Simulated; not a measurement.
{"material": "amorphous Hf₆₃Si₃₁Al₆ oxide", "family": "amorphous high-κ oxides", "design": {"base": "Hf", "second": "Si", "second_percent": 31, "third": "Al", "third_percent": 6, "fourth": null, "fourth_percent": 0, "nitrogen": 0}, "nominal_atomic_percent": {"Al": 2.02, "Hf": 21.21, "O": 66.33, "Si": 10.44}, "method": "The learned potential PET-MAD-S 1.6 cooled 6 melts of about 99 atoms (starting temperature 4200 to 4500 K) at 92 to 99 K/ps, with its pressure corrected to DFT's, to 45% of their starting temperature, and then to 300 K in a few ps. r²SCAN+rVV10 then relaxed each glass's atoms and volume at 0 K. Springs kept the hot anions from pairing. So fast a quench leaves more disorder than a real glass has, and the composition may really crystallise or unmix. VASP then calculated the cells in r²SCAN+rVV10 at one k-point, without spin. A cell counts as relaxed if no force is over 0.15 eV/Å. A learned potential proposes how the ions follow a strain or a field, and directions in which it slides are pinned. That can leave one cell's modulus a fifth too high. The moduli are Voigt's averages, an upper bound. Neighbours are counted within 1.32 times the cation's usual distance to its three nearest anions, and their means are over the cations. The mean bond length averages each kind of bond's median. The formation energy is from the elements' crystals and molecules, whose runs had their own cutoff and k-meshes, with no correction. The electrons' responses are plain r²SCAN's. The spectrum is of independent electrons on a finer mesh, with the empty bands raised by HSE06's shift. Tauc's line is fitted where α is 30,000 to 200,000 per cm, and no gap is given where it ends well below the cells' lowest transitions. The index is at 633 nm, from ε∞ in a finite field, with that spectrum's dispersion.", "check_against_measurements": {"summary": "Against measurements on dense films and bulk glasses of oxides and oxynitrides, this method's mean error, and its root-mean-square error in a change, were: density 1% low and 5% (45 cases); Young's modulus 18% low and 21% (29 cases); index 1% high and 3% (34 cases); dielectric constant κ 3% low and 37% (76 cases); Tauc gap 13% low and 23% (31 cases, and 1 with no value). Over amorphous materials of all sorts, they were 1% high and 2% for 50 bond lengths, and 1% high and 13% for 53 coordination numbers. No formation energy or thermal conductivity was compared.", "properties": {"density": {"bar": "met", "least_change_taken_as_resolved": "12%"}, "Young's modulus": {"bar": "missed, with an error in a change of 21% (23% among films), against a bar of 11% and 64% for predicting no change", "least_change_taken_as_resolved": "26%"}, "refractive index": {"bar": "missed, with an error in a change of 4.1% among films, against a bar of 3.5% and 19% for predicting no change", "least_change_taken_as_resolved": "7%"}, "dielectric constant κ": {"bar": "missed, with an error in a change of 37% (45% among films), against a bar of 15% and 90% for predicting no change", "least_change_taken_as_resolved": "57%"}, "Tauc gap": {"bar": "missed, with an error in a change of 23%, against a bar of 9% and 39% for predicting no change", "least_change_taken_as_resolved": "26%"}, "mean bond length": {"bar": "missed, with an error in a change of 2.7% among films, against a bar of 2% and 22% for predicting no change", "least_change_taken_as_resolved": "4%"}, "mean coordination number": {"bar": "missed, with an error in a change of 13% (15% among films), against a bar of 10% and 69% for predicting no change", "least_change_taken_as_resolved": "17%"}}}, "density_g_per_cm3": {"mean": 6.741, "standard_error": 0.09, "cells": 6}, "youngs_modulus_gpa": {"mean": 109.2, "standard_error": 5.81, "cells": 6}, "refractive_index": {"mean": 1.864, "standard_error": 0.011, "cells": 4}, "static_dielectric_constant": {"mean": 11.468, "standard_error": 0.235, "cells": 4}, "tauc_gap_ev": {"mean": 5.908, "standard_error": 0.042, "cells": 4}, "mean_coordination": {"mean": 5.39, "standard_error": 0.042, "cells": 6}, "mean_bond_length_angstrom": {"mean": 1.98, "standard_error": 0.004, "cells": 6}, "formation_energy_ev_per_atom": {"mean": -3.43, "standard_error": 0.008, "cells": 6}, "reuss_lower_bound_on_youngs_modulus_gpa": 97.999, "neighbours": {"Al": {"O": {"number": 4.75, "median_distance_angstrom": 1.84}}, "Hf": {"O": {"number": 6.127, "median_distance_angstrom": 2.103}}, "O": {"Al": {"number": 0.145, "median_distance_angstrom": 1.84}, "Hf": {"number": 1.959, "median_distance_angstrom": 2.103}, "Si": {"number": 0.632, "median_distance_angstrom": 1.631}}, "Si": {"O": {"number": 4.016, "median_distance_angstrom": 1.631}}}, "spectrum": {"note": "Near and below the gap it includes the defect states that so fast a quench leaves.", "photon_energy_ev": [4.9, 5.4, 5.9, 6.4, 6.9, 7.4, 7.9, 8.4, 8.9], "epsilon_2": [0.0, 0.001, 0.038, 0.288, 1.039, 2.176, 3.288, 3.824, 3.885]}, "notes_on_the_results": {"remarks": ["HSE06's highest filled and lowest empty levels at Γ, which may be a defect's, lie 5.57, 5.41, 5.92, 5.66 eV apart in the cells. It puts the six levels on each side of the gap 1.15 eV further apart, on average, than r²SCAN does.", "Tauc's line is fitted to the cells' mean r²SCAN spectrum of independent electrons, raised by that much, where α is 30,000 to 200,000 cm⁻¹. α first reaches 10,000 cm⁻¹ at 6.05 eV and 100,000 cm⁻¹ at 6.75 eV.", "The cells' own indices are 1.856, 1.838, 1.873, 1.889, and those cells' mean density is 6.675 g/cm³."]}, "run_times": ["melt and quench on the learned potential PET-MAD-S 1.6 (with VASP's single points, to correct its pressure), 6 runs (98 to 101 atoms): 4,834 to 5,392 s each on 4 vCPUs (AMD EPYC).", "r²SCAN+rVV10 relaxation in VASP, 6 runs (98 to 101 atoms): 400 to 547 s each on 16 vCPUs (AMD EPYC).", "r²SCAN response to a field in VASP, 4 runs (98 to 101 atoms): 1,226 to 2,034 s each on 16 vCPUs (AMD EPYC, Intel Xeon).", "r²SCAN response to a field in VASP (again, by damped steps, as the Born charges had missed their sum rule) (98 atoms): 2,363 s on 16 vCPUs (AMD EPYC).", "r²SCAN+rVV10 force constants in VASP, 4 runs (98 to 101 atoms): 669 to 955 s each on 16 vCPUs (AMD EPYC).", "r²SCAN+rVV10 elastic constants in VASP, 6 runs (98 to 101 atoms): 675 to 1,462 s each on 16 vCPUs (AMD EPYC, Intel Xeon).", "HSE06 levels in VASP, 4 runs (98 to 101 atoms): 233 to 296 s each on 16 vCPUs (AMD EPYC, Intel Xeon).", "r²SCAN optical spectrum in VASP, 4 runs (98 to 101 atoms): 383 to 879 s each on 16 vCPUs (AMD EPYC, Intel Xeon)."]}